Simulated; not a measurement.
{"material": "perovskite BaTiO₃ with 2 Pb for Ba in 8 formula units, with its cations in a quasi-random order, stress-free", "wanted": "its permittivity, soft modes and gap, as a capacitor's dielectric", "series": ["perovskite BaTiO₃ with 2 M for Ba in 8 formula units, with its cations in a quasi-random order, stress-free: M changes", "perovskite ATiO₃ with 2 Pb for A in 8 formula units, with its cations in a quasi-random order, stress-free: A changes", "perovskite BaTiO₃ with n times 1 Pb for Ba, with its cations in a quasi-random order, stress-free: the share changes"], "method": "Plane-wave PAW DFT in VASP 6.6.1 (a patched build, r10), at 0 K and without spin, in a neutral periodic cell, Ba₆Pb₂Ti₈O₂₄. It has a cutoff of 600 eV, mostly the GW potentials, a correction for Pulay stress, and 8 k-points, moved a quarter of a step off Γ. Its cations' order is the one in that cell whose pair correlations are nearest to a random alloy's. The learned potential PET-MAD searched for distortions from 34 shaken starts, and PBEsol relaxed its lowest minimum. As the cell repeats, its added Pb atoms form endless rows of sites under 4 Å apart. Each functional relaxed the atoms and the lattice itself, and went on downhill wherever a vibration at Γ was unstable, alone or with a strain, whose stiffness was taken from the learned potential. So only distortions with this cell's period were tried. Force constants are by central differences: along all 117 directions in PBEsol, and along the soft and polar ones (15 in r²SCAN+rVV10 and 14 in the LDA) in the others, with PBEsol's between the rest. Optical permittivities and Born charges are by perturbation theory, which VASP doesn't have for meta-GGAs. So each permittivity that is labelled r²SCAN+rVV10 has that functional's structure and forces, but PBEsol's optical part and Born charges on that structure. For fields of 1 MV/cm, the atoms are relaxed at fixed strain under the field's forces on their zero-field Born charges, with the symmetry that the field leaves. Gaps are on a finer mesh through Γ. A hybrid's is for the r²SCAN+rVV10 structure, as PBEsol's gap there plus the hybrid's change from it on a coarse mesh. The dielectric-dependent hybrid is PBE0 with its share of exact exchange set to 1 over PBEsol's mean optical permittivity there.", "definitions": "Permittivities are relative and at fixed strain, for one domain with classical ions at 0 K, and have no part from moving walls, hopping defects or carriers. a, b and c are the conventional axes of the ideal perovskite structure, as this cell deforms them. Where it shears them, values along a, b and c are along the three perpendicular directions that lie nearest to them. A mean is a third of the trace. A numerical range is for every force constant being 0.1 eV/Å² stiffer or softer, and a permittivity is given as over a value where a direction that carries a dipole is too flat to resolve. The permittivity between two fields is the change in electric displacement over the change in field, each applied to the relaxed cell. An axis's soft mode is the lowest transverse vibration that gives at least a tenth of the ions' permittivity along it, or else the one that gives most. Where several give about a tenth, a slight change in the forces can change which that is. A negative frequency is an imaginary one. A polar distortion is one that allows a polarisation which the ions on their ideal sites wouldn't, and may be only a dopant's off-centring. Shifts are from the nearest ideal sites, less the anions' mean shift. Their polarisation has no part from the electrons, and includes that of the atoms that move around a dopant or vacancy, which isn't ferroelectricity. Space groups hold within 0.012 Å, and coordinations are Hoppe's effective ones. A cell's framework is the bonds of the cations on Ti's sites, up to 1.3 times each one's mean length. The cell counts as its phase while it keeps most of the ideal framework's bonds, gains few others, and keeps roughly its shape, so it may be tilted, distorted, or rebuilt around a dopant.", "known_errors": ["Against measurements, where the first method is judged by marks that were set beforehand. In these checks alone, a cell with any polar distortion counts as having a 1/ε of 0, since none of the measured crystals is ferroelectric.", "1/ε of titanates and KTaO₃ at room temperature, in r²SCAN+rVV10, PBEsol and the LDA: 5 values are off by a mean 46%, 61% and 32%, or with signs −43%, −61% and −12% (mark 20%). That misses. Scored again afterwards, with each polar cell's own permittivity: 5 values are off by a mean 36%, 42% and 32%, or with signs −33%, −41% and −12%.", "1/ε of rutile, titanates and BaZrO₃ under 50 K, in r²SCAN+rVV10, PBEsol and the LDA: 6 values are off by a mean 32%, 49% and 31%, or with signs −27%, −49% and −2.7% (mark 20%). That misses.", "1/ε between undoped oxides or their axes, in r²SCAN+rVV10, PBEsol and the LDA: 20 changes are off by 23%, 24% and 26% of their mean size (mark 50%); the sign is right in 20, 20 and 20 of 20 (mark 80%). That passes. Scored again afterwards, with each polar cell's own permittivity: 20 changes are off by 24%, 26% and 26% of their mean size; the sign is right in 20, 19 and 20 of 20.", "1/ε with doping or alloying, in rutile, perovskites and MgO, where Al in rutile has only a sign, in r²SCAN+rVV10, PBEsol and the LDA: 7 changes are off by 132%, 122% and 136% of their mean size (mark 50%); the sign is right in 8, 5 and 7 of 10 (mark 80%). That misses. Scored again afterwards, with each polar cell's own permittivity: 7 changes are off by 62%, 72% and 63% of their mean size; the sign is right in 8, 6 and 7 of 10.", "Whether a crystal, alloy or strained film is ferroelectric when cold, in r²SCAN+rVV10, PBEsol and the LDA: it's right in 17, 15 and 17 of 19 (mark 80%). That passes.", "SrTiO₃'s permittivity between ±1 MV/cm at room temperature, from a fit that is probably extrapolated, and which of two directions in rutile a field lowers more, in r²SCAN+rVV10, PBEsol and the LDA: 1 value is off by 39%, 54% and 17%, or with signs 39%, 54% and 17% (mark 30%); the sign is right in 1, 1 and 1 of 1 (mark 100%). That misses.", "Undoped oxides' soft modes at room temperature, in r²SCAN+rVV10, PBEsol and the LDA: 11 values are off by a mean 17%, 27% and 15%, or with signs −14%, −27% and −9% (mark 15%). That misses.", "Undoped oxides' lattice constants at room temperature, in r²SCAN+rVV10, PBEsol and the LDA: 12 values are off by a mean 0.2%, 0.3% and 1.2%, or with signs −0.2%, −0.3% and −1.2% (mark 0.5%). That passes.", "Undoped oxides' optical permittivity, which for the first method is PBEsol's on its structure, in r²SCAN+rVV10, PBEsol and the LDA: 7 values are off by a mean 15%, 16% and 15%, or with signs 15%, 16% and 15% (mark 10%). That misses.", "Undoped oxides' gaps, mostly optical ones, in HSE06, the dielectric-dependent hybrid, r²SCAN+rVV10, PBEsol and the LDA: 18 values are off by a mean 8%, 6%, 29%, 42% and 40%, or with signs −2.6%, 3.0%, −29%, −42% and −40% (mark 10%); 11 changes are off by 38%, 20%, 38%, 48% and 43% of their mean size (mark 50%); the sign is right in 10, 11, 10, 9 and 10 of 11 (mark 80%). That passes.", "A ferroelectric cell's permittivity is that of one frozen domain. So a dopant or strain that makes it more polar can lower it here, and yet raise it at room temperature, by bringing the Curie point nearer. No such permittivity has a check against measurements.", "A finer k-mesh moved a soft mode's force constant by up to 0.1 eV/Å² in rutile, anatase and SrTiO₃, which is about 3% of a permittivity of 100, and 30% of one of 1,000. Equivalent axes can differ by as much. Four cases were repeated whole on finer meshes, which moved their gaps by under 1%.", "In the first 63 repeats in Quantum ESPRESSO, with other potentials, PBEsol's 1/ε differed by a median 3%. Soft crystals differed more: KTaO₃'s permittivity was about 330 here and 2,500 there, and BaO's 109 and 75.", "A doped cell is one arrangement, and not an average over them. So the arrangement, and the cell's shape, can decide the sign of a change, and of a trend with the share.", "The learned potential slightly favours polar forms. Of the first 135 cells that were searched again from another seed, two ended lower, by 1 and 4 meV per formula unit. "], "doubts": ["Some of these results are doubtful; see the notes after them."], "static_permittivity_along_a_b_c": {"r²SCAN+rVV10": [159, 159, 41.0], "PBEsol": [157, 157, 47.1], "LDA": [271, 271, 64.8]}, "mean_static_permittivity": {"r²SCAN+rVV10": 119, "PBEsol": 120, "LDA": 202}, "principal_static_permittivities": {"r²SCAN+rVV10": [30.5, 143, 185], "PBEsol": [34.8, 143, 183], "LDA": [48.5, 247, 312]}, "optical_permittivity_along_a_b_c": {"PBEsol on the r²SCAN+rVV10 structure": [6.46, 6.46, 5.98], "PBEsol": [6.49, 6.49, 6.07], "LDA": [6.71, 6.71, 6.36]}, "along b (the most polarisable axis in PBEsol)": {"static_permittivity's_numerical_range": {"r²SCAN+rVV10": [148, 170], "PBEsol": [147, 169], "LDA": [244, 306]}, "permittivity_between_fields_of_±1_MV_per_cm": {"r²SCAN+rVV10": 253, "PBEsol": 264, "LDA": 258}, "polarisation_gained_in_each_field_uC_per_cm2": {"r²SCAN+rVV10": [35.94, 8.72], "PBEsol": [37.77, 8.83], "LDA": [34.21, 11.3]}, "energy_stored_in_each_field_J_per_cm3": {"r²SCAN+rVV10": [7.17, 3.87], "PBEsol": [7.31, 3.95], "LDA": [6.3, 4.64]}}, "soft_mode_along_a_b_c_per_cm": {"r²SCAN+rVV10": [56, 56, 56], "PBEsol": [53, 53, 53], "LDA": [49, 49, 49]}, "its_share_of_the_ions'_permittivity": {"r²SCAN+rVV10": [0.11, 0.11, 0.34], "PBEsol": [0.1, 0.1, 0.33], "LDA": [0.14, 0.14, 0.39]}, "the_cell's_lowest_and_highest_optical_vibration_per_cm": {"PBEsol": [50, 776]}, "gap_eV": {"r²SCAN+rVV10": 2.52, "PBEsol": 2.14, "LDA": 1.96, "HSE06": 3.64, "dielectric-dependent hybrid": 3.55}, "dielectric-dependent_hybrid's_share_of_exact_exchange": 0.159, "space_group": {"r²SCAN+rVV10": "Cm, with a polar distortion", "PBEsol": "Cm, with a polar distortion", "LDA": "Cm, with a polar distortion"}, "a_b_c_A": {"r²SCAN+rVV10": [3.962, 3.962, 4.057], "PBEsol": [3.954, 3.954, 4.034], "LDA": [3.921, 3.921, 3.971]}, "angles_deg": {"r²SCAN+rVV10": [90.2, 90.2, 90.0], "PBEsol": [90.2, 90.2, 90.0], "LDA": [90.1, 90.1, 90.0]}, "volume_per_formula_unit_A3": {"r²SCAN+rVV10": 63.69, "PBEsol": 63.06, "LDA": 61.05}, "mean_polar_shift_of_Ti_along_a_b_c_A": {"r²SCAN+rVV10": [-0.063, -0.063, 0.179], "PBEsol": [-0.066, -0.066, 0.168], "LDA": [-0.048, -0.048, 0.133]}, "polarisation_of_the_ions'_shifts_by_formal_charges_uC_per_cm2": {"r²SCAN+rVV10": 28.9, "PBEsol": 28.1, "LDA": 22.7}, "mean_angle_at_the_anions_that_join_octahedra_deg": {"r²SCAN+rVV10": 171.6, "PBEsol": 171.7, "LDA": 173.4}, "what_explains_them_in_r²SCAN+rVV10": {"by_element": {"Pb": {"mean_bond_A": 2.714, "shortest_bond_A": 2.527, "coordination": 9.6, "largest_shift_A": 0.36, "mean_PBEsol_born_charge_along_a_b_c_e": [3.44, 3.44, 3.72]}, "Ba": {"mean_bond_A": 2.822, "shortest_bond_A": 2.743, "coordination": 11.8, "largest_shift_A": 0.12, "mean_PBEsol_born_charge_along_a_b_c_e": [2.84, 2.84, 2.84]}, "Ti": {"mean_bond_A": 1.948, "shortest_bond_A": 1.826, "coordination": 5.2, "largest_shift_A": 0.21, "mean_PBEsol_born_charge_along_a_b_c_e": [6.54, 6.54, 5.61]}, "O": {"largest_shift_A": 0.04, "mean_PBEsol_born_charge_along_a_b_c_e": [-3.18, -3.18, -2.89]}}, "framework's_bonds": {"ideal": 48, "lost": 0, "new": 0}, "valence_edge": {"over_the_mean_potential_at_the_oxygen_cores_eV": 122.2, "elements'_shares": {"O": 0.87, "Pb": 0.11}}, "conduction_edge": {"over_the_mean_potential_at_the_oxygen_cores_eV": 124.71, "elements'_shares": {"Ti": 0.94, "O": 0.05}}}, "changes": {"from": "perovskite BaTiO₃, stress-free", "1000 over the mean static permittivity": {"r²SCAN+rVV10": -12.1, "PBEsol": -9.6, "LDA": -6.3, "methods_agree_on_the_sign": "yes"}, "the permittivity between fields of ±1 MV/cm along the most polarisable axis": {"r²SCAN+rVV10": 199.6, "PBEsol": 197.6, "LDA": -1.0, "methods_agree_on_the_sign": "too close to tell"}, "the gap, in eV": {"r²SCAN+rVV10": -0.23, "PBEsol": -0.18, "LDA": -0.17, "HSE06": -0.23, "dielectric-dependent hybrid": -0.33, "methods_agree_on_the_sign": "yes"}}, "r²SCAN+rVV10_structure": {"cell_A": [[7.925, 0.003, -0.014], [0.003, 7.925, -0.014], [-0.014, -0.014, 8.113]], "fractional_positions": {"Pb": "0.9944 0.9944 0.0346; 0.9944 0.9944 0.5346", "Ba": "0.9990 0.4979 0.0038; 0.9990 0.4979 0.5038; 0.4979 0.9990 0.0038; 0.4979 0.9990 0.5038; 0.4981 0.4981 0.0049; 0.4981 0.4981 0.5049", "Ti": "0.2425 0.2425 0.2634; 0.2425 0.2425 0.7634; 0.2444 0.7462 0.2637; 0.2444 0.7462 0.7637; 0.7462 0.2444 0.2637; 0.7462 0.2444 0.7637; 0.7460 0.7460 0.2636; 0.7460 0.7460 0.7636", "O": "0.2513 0.2513 0.9883; 0.0032 0.2512 0.2401; 0.2512 0.0032 0.2401; 0.2513 0.2513 0.4883; 0.0032 0.2512 0.7401; 0.2512 0.0032 0.7401; 0.2499 0.7521 0.9888; 0.0028 0.7551 0.2395; 0.2508 0.5046 0.2457; 0.2499 0.7521 0.4888; 0.0028 0.7551 0.7395; 0.2508 0.5046 0.7457; 0.7521 0.2499 0.9888; 0.5046 0.2508 0.2457; 0.7551 0.0028 0.2395; 0.7521 0.2499 0.4888; 0.5046 0.2508 0.7457; 0.7551 0.0028 0.7395; 0.7534 0.7534 0.9894; 0.5040 0.7532 0.2461; 0.7532 0.5040 0.2461; 0.7534 0.7534 0.4894; 0.5040 0.7532 0.7461; 0.7532 0.5040 0.7461"}}, "notes_on_the_results": {"doubts": ["In r²SCAN+rVV10, PBEsol and the LDA a field of 1 MV/cm seems to switch the cell to another polarisation or form, which may even lie slightly lower, so the permittivity between the fields includes that jump, and may not be reversible.", "In r²SCAN+rVV10, PBEsol and the LDA the cell is polar, so its permittivity may be a frozen ferroelectric's, and far from that at room temperature."]}, "run_times": ["a search with the learned potential PET-MAD, 3 runs (20 to 40 atoms): 76 to 308 s each on 16 vCPUs (AMD EPYC).", "PBEsol relaxation in VASP, 2 runs (40 atoms): 987 to 1,066 s each on 32 vCPUs (AMD EPYC).", "PBEsol forces on displaced atoms in VASP, 4 runs (40 atoms): 1,743 to 2,761 s each on 32 vCPUs (AMD EPYC, Intel Xeon).", "r²SCAN+rVV10 relaxation in VASP, 2 runs (40 atoms): 1,301 to 1,573 s each on 32 vCPUs (AMD EPYC).", "PBEsol permittivity and Born charges by perturbation theory in VASP, 2 runs (40 atoms): 2,256 to 2,283 s each on 32 vCPUs (AMD EPYC).", "r²SCAN+rVV10 forces on displaced atoms in VASP, 4 runs (40 atoms): 924 to 1,725 s each on 32 vCPUs (AMD EPYC, Intel Xeon).", "r²SCAN+rVV10 relaxation under constant forces in VASP, 5 runs (40 atoms): 954 to 2,606 s each on 32 vCPUs (AMD EPYC).", "r²SCAN+rVV10 levels on a fine mesh in VASP (40 atoms): 1,027 s on 32 vCPUs (AMD EPYC).", "PBEsol relaxation under constant forces in VASP, 2 runs (40 atoms): 524 to 1,061 s each on 32 vCPUs (AMD EPYC).", "PBEsol levels on a fine mesh in VASP, 2 runs (40 atoms): 389 to 530 s each on 32 vCPUs (AMD EPYC, Intel Xeon).", "LDA relaxation in VASP (40 atoms): 492 s on 32 vCPUs (Intel Xeon).", "LDA forces on displaced atoms in VASP (40 atoms): 1,430 s on 32 vCPUs (AMD EPYC).", "LDA permittivity and Born charges by perturbation theory in VASP (40 atoms): 2,930 s on 32 vCPUs (Intel Xeon).", "LDA relaxation under constant forces in VASP, 3 runs (40 atoms): 289 to 1,205 s each on 32 vCPUs (AMD EPYC).", "LDA levels on a fine mesh in VASP (40 atoms): 580 s on 32 vCPUs (AMD EPYC).", "HSE06 single point in VASP, 3 runs (20 to 40 atoms): 410 to 1,644 s each on 32 vCPUs (AMD EPYC, Intel Xeon).", "dielectric-dependent hybrid single point in VASP (40 atoms): 1,422 s on 32 vCPUs (AMD EPYC).", "PBEsol relaxation in VASP, 6 runs (20 atoms): 95 to 377 s each on 16 vCPUs (AMD EPYC, Intel Xeon).", "PBEsol forces on displaced atoms in VASP, 3 runs (20 atoms): 767 to 895 s each on 16 vCPUs (AMD EPYC).", "r²SCAN+rVV10 relaxation in VASP, 2 runs (20 atoms): 628 to 903 s each on 16 vCPUs (AMD EPYC).", "PBEsol permittivity and Born charges by perturbation theory in VASP, 2 runs (20 atoms): 1,120 to 1,710 s each on 16 vCPUs (AMD EPYC, Intel Xeon).", "r²SCAN+rVV10 forces on displaced atoms in VASP, 4 runs (20 atoms): 616 to 859 s each on 16 vCPUs (AMD EPYC, Intel Xeon).", "LDA relaxation in VASP, 2 runs (20 atoms): 174 to 854 s each on 16 vCPUs (AMD EPYC, Intel Xeon).", "LDA forces on displaced atoms in VASP, 2 runs (20 atoms): 547 to 1,448 s each on 16 vCPUs (AMD EPYC).", "PBEsol levels on a fine mesh in VASP, 2 runs (20 atoms): 129 to 291 s each on 16 vCPUs (AMD EPYC, Intel Xeon)."]}